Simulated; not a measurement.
{"formula": "La2Ag2O2TeS", "space_group": "P4mm", "property": "Bader charges", "method": {"name": "r²SCAN, with Bader's analysis of the density", "program": "our DFT code", "known_error": "In our tests on over 100 crystals, our DFT code's and VASP's mean charges of an element differed by 0.01 e in the median, and by about 0.3 e at most, in perchlorates, where our DFT code's match a calculation with all the electrons."}, "notes": ["Sites are numbered by element in the order of the structure's list, and are given only where an element's atoms differ by 0.05 e or more.", "A Bader charge is not an oxidation state: in a salt it's usually smaller, and in an alloy it also counts how the atoms share the space.", "Our own script averages the atoms' charges, and gives any maximum of the density on a bond between two like atoms of a non-metal or metalloid to those atoms.", "The values leave out spin–orbit coupling.", "The remaining notes are on the crystal's structure and ground state.", "r²SCAN puts Cu's and Ag's filled d levels too high, so such a compound's gap is typically 0.6 to 1.1 eV too narrow, and can close.", "With spin–orbit coupling a gap in r²SCAN is usually too narrow, so it needn't be nearer the real one than the gap without."], "values": {"mean_charges_e": {"Ag": 0.23, "La": 2.05, "O": -1.35, "Te": -0.82, "S": -1.05}, "charges_of_unlike_sites_e": {"La1": 2.08, "La2": 2.02}, "mean_basin_volumes_Å3": {"Ag": 19.2, "La": 19.9, "O": 13.4, "Te": 34.8, "S": 24.7}}, "structure": {"cell": {"a": 4.154, "c": 9.546}, "sites": [["Ag", "2c", 0.5, 0, 0], ["La", "1a", 0, 0, 0.3389], ["La", "1b", 0.5, 0.5, 0.589], ["O", "2c", 0.5, 0, 0.4658], ["Te", "1a", 0, 0, 0.7891], ["S", "1b", 0.5, 0.5, 0.1791]], "relaxed_in": "r²SCAN", "starting_structure": "a calculated one from the Open Quantum Materials Database"}, "ground_state": {"method": "r²SCAN", "program": "our DFT code", "energy_above_hull_meV_per_atom": 39, "magnetic_order": "none"}, "run_times": {"this_property": ["Our DFT code, r²SCAN single point with Bader charges (8 atoms, 256 k-points): 11 s on 4 vCPUs (AMD EPYC)."]}}